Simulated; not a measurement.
{"formula": "TiAg", "space_group": "P4/nmm", "property": "vacancy", "of": {"defect": "Ti vacancy", "ends_as": "Ag on Ti's site beside a vacancy of Ag", "charge": 0}, "method": {"name": "r²SCAN supercell, relaxed in a fixed cell", "program": "dft", "known_error": "In 25 pure metals the vacancy's energy was 0.3 eV from the measured one on average and up to 1.1 eV off; no alloy or metallic compound was checked, and of magnetic compounds only two oxides, whose O vacancies were 0.3 and 0.9 eV too high."}, "notes": ["Those differ slightly, which adds to the error of any difference between the runs, and can by itself fail a check.", "It is in a supercell of 48 atoms that repeats every 10.0 Å.", "In the compound the chemical potential of Ti is at most its element's, and wherever it is lower, the vacancy costs less by as much."], "values": {"formation_energy_with_its_atom_put_in_its_element_eV": 2.22, "the_same_with_no_atom_moved_eV": 3.02, "element_as": "ω-Ti (space group P6/mmm, lower in r²SCAN than its usual form)", "change_of_net_moment_muB": 0.0}, "structure": {"origin_choice": 2, "cell": {"a": 2.898, "c": 8.16}, "sites": [["Ti", "2c", 0.25, 0.25, 0.1158], ["Ag", "2c", 0.25, 0.25, 0.6274]], "relaxed_in": "r²SCAN", "starting_structure": "a calculated one from the Materials Project"}, "ground_state": {"method": "r²SCAN", "program": "dft", "energy_above_hull_meV_per_atom": 0, "magnetic_order": "none"}, "notes_on_the_results": {"notes": ["Relaxing moves the nearest atoms: 8 Ti by under 0.01 Å on average; 4 Ag by between 2.84 Å inwards and 0.01 Å outwards. One Ag atom moves into the empty site and leaves its own, so the defect is an antisite beside a vacancy of Ag. The distances that shorten by 0.4 Å or more, to under 3.6 Å, are 1 Ag–Ti from 3.99 to 2.86 Å, 2 Ag–Ti from 4.93 to 2.87 Å, 2 Ag–Ti from 5.04 to 2.89 Å, 1 Ag–Ti from 5.72 to 2.91 Å and 1 Ag–Ag from 4.10 to 2.90 Å.", "A learned potential (PET-OMat) gave DFT its first guess, and found no other low minimum by pushing the atoms around this vacancy. The potential also relaxed nearby atoms of other elements into the empty site. Only its lowest result was a further starting structure for DFT, with one Ag moved in from 2.9 Å away. That led to the lowest form. A form with the site still empty could persist behind a barrier, which wasn't calculated. Such a search can miss a still lower form. Also relaxed: the same site from its first guess, 0.68 eV higher (its largest move is Ti's 0.10 Å)."]}, "run_times": {"this_property": ["The learned potential PET-OMat, relaxations of a supercell with a vacancy (47 atoms, 1 defect position): 24 s on 16 vCPUs (Intel Xeon).", "r²SCAN relaxation in a fixed cell (47 atoms, 24 k-points, 5 steps): 9.1 min on 16 vCPUs (Intel Xeon).", "r²SCAN single point, 6 runs: from 32 s (4 atoms, 2,304 k-points) to 59 min (47 atoms, 24 k-points, spin-polarised) on 16 vCPUs, summing to 2.0 h.", "r²SCAN single point (47 atoms, 24 k-points, spin-polarised): 15 min on 32 vCPUs (AMD EPYC).", "r²SCAN single point (4 atoms, 288 k-points): 6 s on 4 vCPUs (AMD EPYC).", "r²SCAN relaxation in a fixed cell, 2 runs (24 k-points, 4 steps): 62 s (48 atoms) and 3.3 min (47 atoms) on 16 vCPUs (Intel Xeon).", "r²SCAN single point (47 atoms, 192 k-points): 10 min on 16 vCPUs (Intel Xeon).", "Together these used 46 vCPU-hours.", "Its runs, timed or not, include those on the perfect crystal, but not any shared ones behind its element's energy.", "Besides those, the learned potential PET-OMat, relaxations with an atom of another element moved into the empty site: 5 min on 16 vCPUs (AMD EPYC), for 64 vacancies at once."]}}